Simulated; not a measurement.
{"formula": "Sr3CrN3", "space_group": "Cmcm", "property": "band gap", "method": {"name": "HSE06, without phonons or spin–orbit coupling", "program": "dft", "known_error": "In our tests on 44 magnetic insulators of 3d metals, HSE06 missed the measured gap, mostly an edge of absorption, by 0.7 eV on average, and was usually too wide."}, "notes": ["HSE06 can open a false gap in a magnetic chalcogenide, pnictide or intermetallic compound of V, Cr, Fe, Co or Ni that is really a metal, or make a real gap far too wide: in one of our tests three times the measured one.", "The remaining notes are on the crystal's structure and ground state.", "r²SCAN can choose the wrong magnetic order, or give one to a crystal that really has none."], "caution": "The crystal's structure or ground state is in some doubt; see the notes after the results.", "structure": {"cell": {"a": 8.817, "b": 10.729, "c": 5.39}, "sites": [["Sr", "4c", 0, 0.1098, 0.25], ["Sr", "8g", 0.2099, 0.3827, 0.25], ["Cr", "4c", 0, 0.7001, 0.25], ["N", "4c", 0, 0.8728, 0.25], ["N", "8g", 0.1818, 0.6336, 0.25]], "relaxed_in": "r²SCAN", "starting_structure": "a calculated one from the Alexandria database"}, "values": {"band_gap_eV": 1.52, "gap_type": "direct", "valence_top_at": "Γ", "conduction_bottom_at": "Γ", "least_direct_gap_eV": 1.52, "sizes_of_the_largest_moments_within_atomic_spheres_μB": {"Cr": 0.8}}, "ground_state": {"method": "r²SCAN", "program": "dft", "energy_above_hull_meV_per_atom": 65, "band_gap_eV": 0.36, "magnetic_order": "antiferromagnetic"}, "notes_on_the_results": {"notes": ["The remaining notes are on the crystal's structure and ground state.", "The crystal lies 65 meV per atom above another structure of this formula, one from the Materials Project in space group P6_3/m."]}, "run_times": {"this_property": ["HSE06 single point with band energies (14 atoms, 36 k-points, bands at 4 k-points, spin-polarised): 50 s on 16 vCPUs (Intel Xeon)."]}}